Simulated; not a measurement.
{"formula": "MnNiRhGe", "space_group": "I-4m2", "property": "orbital make-up of the electronic states", "method": {"name": "r²SCAN, with Löwdin's projections of the states", "program": "our DFT code", "known_error": "In our tests on 61 crystals, our DFT code and VASP agreed within 0.05 eV on a centre and 1 point on a share nine times in ten, but another choice of orbitals often changes a share by 10 to 60% of itself, and typically moves a centre by 0.1 eV, or by 0.3 for an early metal's d and 0.7 for a metal's p."}, "notes": ["Our DFT code projects the states on free atoms' orbitals, made orthogonal by Löwdin's method, and our own script averages over energy, so counts and shares are approximate.", "A shell's centre is the mean energy of the middle 80% of its filled states, over all its element's atoms, and its marks are the means around their 10% and 90% points. Its count includes its share of the bonds, so a formally empty shell has one too.", "Energies are from the Fermi level, and states are counted down to −12 eV, or −17 for Ge 4s and Ge 4p. A shell may have gaps between its marks, so its centre is a mean and needn't be a level. Weight in a distant band can pull a mark far out, and the centre too.", "Densities of states are of both spins, and are converged to about 5%, except beside narrow peaks and in dips. Those at the Fermi level are averaged over about 0.1 eV, so beside a steep edge they take in its tail.", "The rest of the states lies in shells that aren't named, such as most elements' outer s, or in no orbital, as between the atoms. Most metals' empty p shells aren't projected on, so their neighbours' counts and shares take in part of that weight.", "The remaining notes are on the crystal's structure and ground state.", "r²SCAN can give a metal moments that are too large, or that the real one lacks, and can choose the wrong order."], "structure": {"cell": {"a": 3.888, "c": 6.846}, "sites": [["Mn", "2a", 0, 0, 0], ["Ni", "2c", 0, 0.5, 0.25], ["Rh", "2d", 0, 0.5, 0.75], ["Ge", "2b", 0, 0, 0.5]], "relaxed_in": "r²SCAN", "starting_structure": "a calculated one from the Alexandria database"}, "values": {"filled_shells": {"Mn 3d": {"electrons_per_atom": 5.6, "centre_eV": -2.98, "lower_mark_eV": -5.1, "upper_mark_eV": -1.1}, "Ni 3d": {"electrons_per_atom": 8.9, "centre_eV": -2.26, "lower_mark_eV": -4.1, "upper_mark_eV": -1.2}, "Rh 4d": {"electrons_per_atom": 8.5, "centre_eV": -3.21, "lower_mark_eV": -5.5, "upper_mark_eV": -1.2}, "Ge 4s": {"electrons_per_atom": 1.4, "centre_eV": -10.08, "lower_mark_eV": -11.3, "upper_mark_eV": -4.5}, "Ge 4p": {"electrons_per_atom": 3.1, "centre_eV": -4.69, "lower_mark_eV": -6.8, "upper_mark_eV": -1.4}}, "states_at_the_fermi_level_per_eV_per_atom": 0.38, "mean_states_per_eV_per_atom_in_ranges_from_the_fermi_level": {"−1.5 to 0 eV": 0.74, "−0.3 to 0 eV": 0.34, "0 to 0.3 eV": 0.4, "0 to 1.5 eV": 0.47}, "shares_at_the_fermi_level_percent": {"Ni 3d": 24, "Rh 4d": 23, "Mn 3d": 21, "Ge 4p": 19, "Ge 4s": 2, "the rest": 10}, "states_at_the_fermi_level_per_eV_per_atom_of_its_element": {"Mn 3d": 0.32, "Ni 3d": 0.37, "Rh 4d": 0.35, "Ge 4s": 0.031, "Ge 4p": 0.29}}, "ground_state": {"method": "r²SCAN", "program": "our DFT code", "energy_above_hull_meV_per_atom": 38, "magnetic_order": "ferromagnetic"}, "notes_on_the_results": {"notes": ["Within 1.5 eV of the Fermi level the density of states, per eV and atom and averaged over about 0.1 eV, is highest (1.37) at the lower end of that range. Within 1.5 eV of the Fermi level it is lowest (0.31) at +1.10 eV."]}, "run_times": {"this_property": ["Our DFT code, r²SCAN single point with density of states (4 atoms, 11×11×11 k-mesh, 19×19×19 k-mesh for the density of states, spin-polarised): 31 s on 16 vCPUs (AMD EPYC)."]}}